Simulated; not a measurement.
{"formula": "CsCoCl3·2H2O", "space_group": "Pcca", "property": "surface energy and band edges", "of": {"face": "(0 0 1)", "termination": "2 H, with 2 Cl at 0.62 Å beneath it as cut"}, "method": {"name": "r²SCAN+U (U = 2.3 eV on Co) on a slab, with HSE06 for the band edges that are marked so", "program": "dft", "known_error": "Magnets with a gap are untested, and on ten faces of other crystals ionisation energies were on average 0.8 eV too low in r²SCAN and 0.4 eV off in HSE06, and up to 1.7 and 1.1 too low. No slab in those tests had a U."}, "notes": ["The slab was started in the crystal's magnetic order, and no other was tried at the face.", "The moments are sizes, for each element's outermost atoms, however deep those lie. Each is within a sphere whose radius is about 0.4 of its atom's shortest bond, so a change in that bond at the face changes the value by that alone.", "The cut breaks 6.3 Cs–Cl (3.73 Å) bonds per nm², besides 6.3 H–Cl (2.21 Å) contacts, for the two new faces together.", "In the slab's middle, the orbitals that have a U started from the crystal's own filling. Near its faces they went on from a thinner slab's, which had started from that too. The free atoms were slightly shaken. The outer ions' other fillings weren't searched, and one may lie lower.", "The slab is bare and stoichiometric. A learned potential (PET-OMat) chose its cut and starting positions, from which r²SCAN+U relaxed it, with its middle held. A reconstruction may have been missed.", "The remaining notes are on the crystal's structure and ground state.", "In our tests on five chlorides and bromides, the gap in r²SCAN with a U was up to 1.5 eV too narrow.", "r²SCAN+U can choose the wrong magnetic order, or give one to a crystal that really has none."], "caution": "Some of these results are doubtful; see the notes after them.", "structure": {"cell": {"a": 8.841, "b": 7.208, "c": 11.461}, "sites": [["Cs", "4d", 0.25, 0, 0.1476], ["Co", "4c", 0, 0.4779, 0.25], ["O", "8f", 0.0653, 0.3097, 0.8652], ["H", "8f", 0.0201, 0.3162, 0.9429], ["H", "8f", 0.1748, 0.3025, 0.8777], ["Cl", "4e", 0.25, 0.5, 0.1521], ["Cl", "8f", 0.0868, 0.241, 0.389]], "relaxed_in": "r²SCAN+U (U = 2.3 eV on Co)", "starting_structure": "a calculated one from the Materials Cloud three-dimensional crystals database, as copied in the data set Massive Atomic Diversity", "slab": {"atoms": 88, "thickness_A": 22.9, "surface_cell": {"a": 7.21, "b": 8.84, "gamma": 90.0}}}, "values": {"surface_energy_J_per_m2": 0.15, "ionisation_energy_eV": 6.27, "electron_affinity_eV": 2.69, "ionisation_energy_hse06_eV": 6.76, "electron_affinity_hse06_eV": 2.09, "gap_at_face_eV": 3.58, "tensile_surface_stress_averaged_over_directions_N_per_m": 0.2, "outer_atoms_move_out_from_slab_middle_A": {"H": 0.02}, "moment_within_spheres_of_topmost_atoms_μB": {"Co": 2.61}, "their_moment_within_spheres_in_the_crystal_μB": {"Co": 2.61}}, "ground_state": {"method": "r²SCAN+U", "program": "dft", "energy_above_hull_meV_per_atom": 0, "magnetic_order": "antiferromagnetic"}, "notes_on_the_results": {"notes": ["In HSE06 the crystal and the slab may have their open shells in different states, so its band edges are less sure."]}, "run_times": {"this_property": ["The learned potential PET-OMat, first guess at the structure, which DFT may not use (44 atoms): 23 s on 4 vCPUs (AMD EPYC).", "The learned potential PET-OMat, screening and relaxations of candidate slabs, 4 runs: from 3.6 min (at most 96 atoms, 1 face) to 16 min (at most 200 atoms, 6 faces) on 16 vCPUs, summing to 34 min.", "r²SCAN+U relaxation in a fixed cell, 11 runs (spin-polarised): from 71 s (44 atoms, 6 k-points, cell with vacuum, 6 steps) to 15 min (132 atoms, 4 k-points, cell with vacuum, 6 steps) on 16 vCPUs (Intel Xeon), summing to 56 min.", "r²SCAN+U single point, 15 runs (spin-polarised): from 25 s (44 atoms, 18 k-points) to 9.7 min (132 atoms, 6 k-points, cell with vacuum) on 16 vCPUs, summing to 34 min.", "r²SCAN+U single point with band energies, 6 runs (spin-polarised): from 16 s (44 atoms, 12 k-points, bands at 1 k-point) to 9.2 min (132 atoms, 6 k-points, bands at 17 k-points, cell with vacuum) on 16 vCPUs (Intel Xeon), summing to 27 min.", "HSE06 single point (44 atoms, 8 k-points, spin-polarised): 90 s on 32 vCPUs (Intel Xeon).", "HSE06 single point, 3 runs (4 k-points, spin-polarised, cell with vacuum): from 3.9 min (44 atoms) to 17 min (88 atoms) on 16 vCPUs (Intel Xeon), summing to 33 min.", "Together these used 50 vCPU-hours.", "These runs were for 4 cuts of its faces together."]}}